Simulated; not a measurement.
{"formula": "CrNiPd2", "space_group": "P4/mmm", "property": "optical response and colour of a metal", "method": {"name": "r²SCAN", "program": "dft", "known_error": "In our tests on 21 metals, its reflectance near 633 nm missed the measured one by 4 percentage points in the median, but by 19 to 28 in copper, TiN and AuAl₂, and in an earlier test by 38 in VN."}, "notes": ["The spectrum is that of independent particles, without local fields or spin–orbit coupling. The free electrons' damping isn't calculated, but taken as 0.1 eV. The transitions between bands are smeared by 0.1 eV, and their lifetimes, which would smooth peaks and dips, are left out.", "A reflectance is a flat surface's at normal incidence, and the colour is that of its mirror reflection in daylight. They and ε are means over polarisations. The film is free-standing and has that mean ε, and the sunlight is AM1.5G. The sphere is far smaller than the wavelength, and a value for a range is a mean over photon energy.", "These are the figures of the magnetic order that is given, and can change much with that order. The plasma energy and colour can be far off if the moments are false.", "The lowest plasmon is taken as the first energy at which ε₁ rises through zero with an ε₂ under 2, or under 5 if that zero is sharp.", "The remaining notes are on the crystal's structure and ground state.", "r²SCAN puts the magnetic metals Cr, Fe and Co too low in energy beside many of their compounds, so one that has been made can seem unstable, most of all where that element is among its competing phases.", "r²SCAN can give a metal moments that are too large, or that the real one lacks, and can choose the wrong order."], "structure": {"cell": {"a": 3.866, "c": 3.66}, "sites": [["Cr", "1a", 0, 0, 0], ["Ni", "1c", 0.5, 0.5, 0], ["Pd", "2e", 0, 0.5, 0.5]], "relaxed_in": "r²SCAN", "starting_structure": "a calculated one from the Alexandria database"}, "values": {"unscreened_plasma_energy_of_free_electrons_eV": 4.99, "least_unscreened_plasma_energy_over_polarisations_eV": 4.8, "polarisation_of_plasmon_and_onset": "none, as they are those of the mean ε", "lowest_plasmon_eV": null, "interband_onset_eV": null, "reflectance_percent": {"450 nm": 55, "550 nm": 57, "633 nm": 60, "650 nm": 61}, "permittivity_at_633_nm": {"ε1": -6.8, "ε2": 15}, "interband_ε2": {"0.5 eV": 110, "0.75 eV": 54, "1 eV": 34, "1.25 eV": 24, "1.5 eV": 18, "2 eV": 15, "3 eV": 12, "5 eV": 6.7}, "plasmonic_quality_−ε1/ε2_at_633_nm": 0.45, "colour_CIELAB": {"L*": 80, "a*": 1, "b*": 2, "C*": 3}, "sunlight_absorbed_by_an_opaque_piece_percent": 31, "daylight_through_a_10_nm_film_percent": 28, "width_of_hyperbolic_range_eV": 0.0, "absorption_of_a_small_sphere_in_water_um2_per_um3": {"400 to 700 nm": 19, "700 to 1350 nm": 4.2}, "mean_interband_ε2_from_800_to_2500_nm": 41}, "ground_state": {"method": "r²SCAN", "program": "dft", "energy_above_hull_meV_per_atom": 57, "magnetic_order": "ferrimagnetic"}, "notes_on_the_results": {"notes": ["The free electrons' plasma energy is 4.99 eV (5.1 across c and 4.8 along c). The mean ε₁ first rises through zero at 8.78 eV, but with an ε₂ of 2.1 that is too damped to count as a plasmon. With such a loss a zero counts only if its width is under a fifth of its energy, and this one's width is 8.68 eV. The mean ε has no plasmon up to 24 eV.", "The mean ε₂ of the transitions between bands is already over 1 at 0.3 eV, the lowest energy that is looked at, so no onset is given.", "The absorption of a small sphere of it in water has no strong, clear peak between 0.5 and 5 eV, but rises to 78 μm² per μm³ by 5 eV. The sphere's plasmon needs ε₁ near −3.5 and a small ε₂."]}, "run_times": {"this_property": ["r²SCAN single point with independent-particle optics (8 atoms, 10×10×10 k-mesh, 145 bands, k·p interpolation between the k-points, spin-polarised): 6.2 min on 4 vCPUs (AMD EPYC)."]}}